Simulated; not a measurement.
{"formula": "La21Mn8C12Bi7", "space_group": "Fm-3m", "property": "surface energy and work function", "of": {"face": "(1 0 0)", "terminations": ["half a plane of C, with 4 La at 0.59 Å beneath it as cut", "half a plane of C, with La5Bi5 at 1.78 Å beneath it as cut"]}, "method": {"name": "r²SCAN on a slab", "program": "dft", "known_error": "In our r²SCAN tests on four faces of Fe and Ni, work functions were 0.25 to 1.0 eV too low, and Fe's mean surface energy matched measurement; other magnets' are untested."}, "notes": ["The surface stress is rough: in our test on one face of a metal, it went from 0.8 to 1.9 N/m with the mesh and the thickness.", "The moments are sizes, for each element's outermost atoms, however deep those lie. Each is within a sphere whose radius is about 0.4 of its atom's shortest bond, so a change in that bond at the face changes the value by that alone.", "The cut leaves half of one plane on each side, and a face that ends in a whole plane can have very different values.", "The slab's two sides differ, so its energy and stress are their means, and any pair of numbers is in the order of the terminations.", "The slab is bare and stoichiometric. A learned potential (PET-OMat) chose its cut and starting positions, from which r²SCAN relaxed it, with its middle held. A reconstruction may have been missed, and no other thickness was tried.", "The values leave out spin–orbit coupling.", "The remaining notes are on the crystal's structure and ground state.", "r²SCAN can give a metal moments that are too large, or that the real one lacks, and can choose the wrong order."], "caution": "Some of these results are doubtful; see the notes after them.", "structure": {"cell": {"a": 16.755}, "sites": [["La", "4a", 0, 0, 0], ["La", "32f", 0.1383, 0.1383, 0.1383], ["La", "48i", 0.5, 0.1713, 0.1713], ["Mn", "32f", 0.306, 0.306, 0.306], ["C", "48g", 0.1046, 0.25, 0.25], ["Bi", "4b", 0.5, 0.5, 0.5], ["Bi", "24e", 0.2066, 0, 0]], "relaxed_in": "r²SCAN", "starting_structure": "a measured one from the Crystallography Open Database", "slab": {"atoms": 96, "thickness_A": 16.8, "surface_cell": {"a": 11.85, "b": 11.85, "gamma": 90.0}}}, "values": {"mean_surface_energy_J_per_m2": 0.84, "work_function_eV": [2.75, 3.09], "mean_tensile_surface_stress_averaged_over_directions_N_per_m": 0.9, "outer_atoms_move_out_from_slab_middle_A": [{"C": -0.37}, {"C": -2.14}], "moment_within_spheres_of_topmost_atoms_μB": [{"Mn": {"least": 0.6, "greatest": 3.11}}, {"Mn": 2.57}], "their_moment_within_spheres_in_the_crystal_μB": [{"Mn": 2.52}, {"Mn": 2.52}]}, "ground_state": {"method": "r²SCAN", "program": "dft", "energy_above_hull_meV_per_atom": 0, "magnetic_order": "antiferromagnetic"}, "notes_on_the_results": {"notes": ["Relaxing forms new C–C bonds of 1.35 Å.", "It moves C atoms by up to 2.2 Å, so the values are of a face that has rearranged, and may no longer end as it was cut.", "The slab was started in the crystal's magnetic order, and no other was tried at the face. Some Mn atoms near a face lost over 1.5 μB. That may be real, but the run may also have settled in a higher state, which would make its values false.", "The cut breaks 12.1 La–Bi (3.46 to 4.06 Å), 8.5 La–La (3.97 to 4.04 Å), 2.8 La–C (2.53 to 2.71 Å), 2.8 La–Mn (3.25 to 3.38 Å) and 1.4 Mn–C (1.99 Å) bonds per nm², for the two new faces together.", "Another cut of this face gives 0.82 J/m², as the mean of its two sides.", "The remaining notes are on the crystal's structure and ground state.", "In its magnetic order, a distortion shifts atoms by up to 0.09 Å, which is averaged out in the structure that is given."]}, "run_times": {"this_property": ["The learned potential PET-OMat, first guess at the structure, which DFT may not use (48 atoms): 16 s on 4 vCPUs (AMD EPYC).", "The learned potential PET-OMat, screening and relaxations of candidate slabs, 3 runs (at most 96 atoms): from 42 s (1 face) to 3.0 min (3 faces) on 16 vCPUs (AMD EPYC), summing to 5.0 min.", "r²SCAN relaxation in a fixed cell, 3 runs (96 atoms, spin-polarised, cell with vacuum): from 20 min (16 k-points, 12 steps) to 48 min (12 k-points, 13 steps) on 32 vCPUs, summing to 97 min.", "r²SCAN relaxation in a fixed cell (96 atoms, 16 k-points, spin-polarised, cell with vacuum, 6 steps): 26 min on 16 vCPUs (Intel Xeon).", "r²SCAN single point, 5 runs (spin-polarised): from 10 min (48 atoms, 220 k-points) to 23 min (96 atoms, 25 k-points, cell with vacuum) on 32 vCPUs (Intel Xeon), summing to 78 min.", "r²SCAN single point, 2 runs (spin-polarised): 15 min (96 atoms, 25 k-points, cell with vacuum) and 26 min (48 atoms, 175 k-points) on 16 vCPUs (Intel Xeon).", "Together these used 113 vCPU-hours.", "These runs were for 4 cuts of its faces together."]}}